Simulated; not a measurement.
{"formula": "NiMnSe2", "space_group": "P-3m1", "property": "electric field gradients and quadrupole couplings", "method": {"name": "r²SCAN", "program": "our DFT code", "known_error": "In our tests on 74 crystals, none a known magnet or with a U, 83 quadrupole couplings lay typically 10% from the measured ones, but small ones can be far off, and in four salts with nearly degenerate d orbitals Fe's Mössbauer splittings were mostly 1.6 to 3 times too large."}, "notes": ["The gradients are for atoms at rest. Vzz is the tensor's principal value of largest size. A coupling is the size of eQVzz/h, for the isotope's tabulated quadrupole moment Q (Stone, IAEA, INDC(NDS)-0833, 2021).", "The gradient at Ni is less sure than the known error says. In our repeats of gradients over 0.3 × 10²¹ V/m² that passed our other checks, our DFT code's and VASP's sizes differed by over a quarter at 17 of 48 sites of Ni and 12 of 44 of Ir, against 4% of all others.", "The gradients are those of the magnetic state, whose order, uneven filling of the orbitals or slight distortion can give a site a gradient or an asymmetry that the structure's symmetry forbids. Where it makes a site's atoms differ, the largest is given. An NQR line leaves out the hyperfine field of that order, which would split it.", "The remaining notes are on the crystal's structure and ground state.", "r²SCAN's large moments can open a gap in a chalcogenide or pnictide of Fe, Co or Ni that is really a metal, as FeSe is, though a real gap may also be over twice as wide.", "r²SCAN can choose the wrong magnetic order, or give one to a crystal that really has none."], "structure": {"cell": {"a": 3.727, "c": 5.924}, "sites": [["Ni", "1a", 0, 0, 0], ["Mn", "1b", 0, 0, 0.5], ["Se", "2d", "1/3", "2/3", 0.2335]], "relaxed_in": "r²SCAN", "starting_structure": "a calculated one from the Alexandria database"}, "values": {"sites": {"Ni": {"Vzz_1e21_V_per_m2": 0.78, "asymmetry": 0.0, "isotope": "61Ni", "quadrupole_coupling_size_MHz": 3.06, "highest_NQR_line_MHz": 1.53}, "Mn": {"Vzz_1e21_V_per_m2": -1.09, "asymmetry": 0.0, "Vzz_axis": "along c (towards a neighbouring Ni)", "isotope": "55Mn", "quadrupole_coupling_size_MHz": 8.69, "highest_NQR_line_MHz": 2.61}, "Se": {"Vzz_1e21_V_per_m2": -3.75, "asymmetry": 0.0}}}, "ground_state": {"method": "r²SCAN", "program": "our DFT code", "energy_above_hull_meV_per_atom": 12, "magnetic_order": "ferrimagnetic"}, "notes_on_the_results": {"notes": ["By Löwdin's projections, Mn's d orbitals hold 5.43 electrons, and dxy + dx²−y² − (dxz + dyz)/2 − dz² is −0.02, with z along the axis of Vzz. These counts move charge from anions to cations, so they compare only between sites with like neighbours, and to about 0.03 electron. A positive imbalance makes Vzz more positive, but uneven p orbitals, which aren't counted, often outweigh it."]}, "run_times": {"this_property": ["Our DFT code, r²SCAN single point with electric field gradients (4 atoms, 700 k-points, spin-polarised): 20 s on 4 vCPUs (AMD EPYC).", "Our DFT code, r²SCAN single point (4 atoms, 700 k-points, spin-polarised): 23 s on 4 vCPUs (AMD EPYC).", "Together these used 2.9 vCPU-minutes."]}}